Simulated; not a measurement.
{"formula": "K3Cr(O2)4", "space_group": "I-42m", "property": "band gap", "method": {"name": "HSE06, without phonons or spin–orbit coupling", "program": "dft", "known_error": "In our tests on 44 magnetic insulators of 3d metals, HSE06 missed the measured gap, mostly an edge of absorption, by 0.7 eV on average, and was usually too wide."}, "notes": ["Excitations within a partly filled d shell can absorb light far below this gap.", "Coordinates of k are in the reciprocal axes of the conventional cell.", "The remaining notes are on the crystal's structure and ground state.", "r²SCAN can choose the wrong magnetic order, or give one to a crystal that really has none."], "caution": "The crystal's structure or ground state is in some doubt; see the notes after the results.", "values": {"band_gap_eV": 3.94, "gap_type": "direct", "valence_top_at": "zone-boundary point k = (0.5, 0.5, 0)", "conduction_bottom_at": "zone-boundary point k = (0.5, 0.5, 0)", "least_direct_gap_eV": 3.94}, "structure": {"cell": {"a": 6.698, "c": 7.547}, "sites": [["K", "2a", 0, 0, 0], ["K", "4d", 0, 0.5, 0.25], ["Cr", "2b", 0, 0, 0.5], ["O", "8i", 0.1335, 0.1335, 0.3183], ["O", "8i", 0.2055, 0.2055, 0.485]], "relaxed_in": "r²SCAN", "starting_structure": "a measured one from the Crystallography Open Database"}, "ground_state": {"method": "r²SCAN", "program": "dft", "energy_above_hull_meV_per_atom": 220, "band_gap_eV": 2.49, "magnetic_order": "ferromagnetic", "kind_of_order_is_decided_in_this_method": false}, "notes_on_the_results": {"notes": ["Both edges belong to the majority spin.", "The remaining notes are on the crystal's structure and ground state.", "The magnetic order is undecided, since the lowest states are too close to rank with confidence.", "The gap depends on the order: in r²SCAN and on the same k-points, another state, with opposed spins and no net moment, has a gap that is 0.07 eV wider."]}, "run_times": {"this_property": ["HSE06 single point with band energies (12 atoms, 45 k-points, bands at 4 k-points, spin-polarised): 34 s on 16 vCPUs (AMD EPYC)."]}}